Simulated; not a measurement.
{"formula": "CaAu3Zn2", "space_group": "Cmcm", "property": "plasma frequency and Fermi velocity", "method": {"name": "r²SCAN", "program": "Our DFT code and BoltzTraP2 26.3.1", "known_error": "In our tests on 28 metals, its plasma frequencies missed the measured ones by 13% in the median and were mostly too high, most of all in the magnets Fe and FeSn, at 1.7 and 2.6 times the measured."}, "notes": ["BoltzTraP2 interpolated the bands from 1015 irreducible k-points. The sums over the Fermi surface are at 300 K, without spin–orbit coupling. The plasma frequency is Drude's, unscreened. All electrons are taken to have one mean free path λ, which isn't calculated. Correlations that make electrons heavier are left out."], "values": {"plasma_frequency_eV": 4.61, "rms_fermi_velocity_1e5_m_per_s": 7.29, "resistivity_times_mean_free_path_1e-16_ohm_m2": 17.8, "lowest_plasma_frequency_eV": 3.78, "highest_plasma_frequency_eV": 5.39, "resistivity_times_mean_free_path_along_best_axis_1e-16_ohm_m2": 13.7, "resistivity_times_mean_free_path_along_worst_axis_1e-16_ohm_m2": 26.1}, "structure": {"cell": {"a": 10.244, "b": 8.955, "c": 5.25}, "sites": [["Ca", "4c", 0, 0.2043, 0.25], ["Au", "4c", 0, 0.5581, 0.25], ["Au", "8g", 0.1871, 0.778, 0.25], ["Zn", "8e", 0.2765, 0, 0]], "relaxed_in": "r²SCAN", "starting_structure": "a calculated one from the Alexandria database"}, "ground_state": {"method": "r²SCAN", "program": "our DFT code", "energy_above_hull_meV_per_atom": 33, "magnetic_order": "none"}, "repeats": [{"of": "a sum over the Fermi surface", "report": ["Fermi surface at 300 K, on the structure that our DFT code relaxed, by BoltzTraP2 on VASP's bands in r²SCAN without spin–orbit coupling.", "The plasma frequency is 5.49 eV along b, 4.59 along c and 3.80 along a, with a root mean square of 4.68. The root-mean-square velocity is 7.37 × 10⁵ m/s. On its own k-mesh and at 300 K, this sum has 0.31 states per eV and atom at the Fermi level.", "With one mean free path for all electrons, the resistivity times that path is 13.4 × 10⁻¹⁶ Ω m² along b, 17.1 along c and 26.2 along a, with a harmonic mean of 17.5.", "Each run chooses its own uniform k-mesh, which here has 18,522 points, so part of any difference from another run may be the mesh's."], "run_times": {"this_calculation": ["BoltzTraP2, band interpolation and Boltzmann transport, 5 runs (12 atoms, 6 bands): from 6 s (155 irreducible k-points) to 63 s (2,662 irreducible k-points) on 4 vCPUs, summing to 93 s."]}}], "notes_on_the_results": {"notes": ["The plasma frequency is 5.39 eV along b, 4.52 along c and 3.78 along a, with a root mean square of 4.61. On their own k-mesh, these sums have 0.31 states per eV and atom at the Fermi level.", "The resistivity times λ is 13.7 × 10⁻¹⁶ Ω m² along b, 17.6 along c and 26.1 along a, with a harmonic mean of 17.8."]}, "run_times": {"this_property": ["Our DFT code, r²SCAN single point with band energies, 7 runs (12 atoms, 200 k-points): from 15 s (bands at 64 k-points) to 32 s (bands at 1,015 k-points) on 16 vCPUs (AMD EPYC), summing to 2.5 min.", "BoltzTraP2, band interpolation and Boltzmann transport, 4 runs (12 atoms, 6 bands): from 7 s (64 irreducible k-points) to 14 s (1,015 irreducible k-points) on 4 vCPUs (AMD EPYC), summing to 36 s.", "Together these used 43 vCPU-minutes."]}}